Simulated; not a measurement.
{"formula": "MnCo2Zn2", "space_group": "R-3m", "property": "magnetocrystalline anisotropy and orbital moments", "method": {"name": "r²SCAN with spin–orbit coupling, in the projected form, by second variation, summed by tetrahedra", "program": "dft", "known_error": "On 20 ferromagnetic metals in our tests, given their measured structures and orders, it had the measured easy direction for 16 and the anisotropy constant within a factor of two for 10, but another order can reverse its sign. r²SCAN has no unique form for spins that can tilt. On 60 random magnets with small cells, in the DFT code but with smearing, older PAW data and coarser k-meshes, the spin–orbit part in its multicollinear form, which we trust less, differed from the projected form's by a median of 21%, and had the other sign for 6. In the projected form, second variation came within 10% of self-consistent runs for 56 of the 58 of those that had both."}, "notes": ["The anisotropy is for 0 K, and includes the dipolar energy. We haven't tested the orbital moments against measurements.", "The remaining notes are on the crystal's structure and ground state.", "r²SCAN puts the magnetic metals Cr, Fe and Co too low in energy beside many of their compounds, so one that has been made can seem unstable, most of all where that element is among its competing phases.", "r²SCAN can give a metal moments that are too large, or that the real one lacks, and can choose the wrong order."], "caution": "Some of these results are doubtful; see the notes after them.", "structure": {"cell": {"a": 4.097, "c": 12.625}, "sites": [["Mn", "3a", 0, 0, 0], ["Co", "6c", 0, 0, 0.4041], ["Zn", "6c", 0, 0, 0.208]], "relaxed_in": "r²SCAN", "starting_structure": "a calculated one from the Alexandria database"}, "values": {"anisotropy_constant_MJ_per_m3": -0.19, "anisotropy_energy_meV_per_magnetic_atom": -0.025, "easy_plane_at_right_angles_to": "c", "direction_is_clear_of_the_k_point_error": true, "field_that_turns_it_out_of_the_plane_T": 0.41, "spin_magnetisation_T": 1.18, "orbital_moments_μB": {"spins along c": {"Mn": 0.018, "Co": 0.053}, "spins along a": {"Mn": 0.014, "Co": 0.065}}}, "ground_state": {"method": "r²SCAN", "program": "dft", "energy_above_hull_meV_per_atom": 52, "magnetic_order": "ferromagnetic"}, "notes_on_the_results": {"notes": ["Spin–orbit coupling is added to the collinear state by second variation. In r²SCAN the spin moments within atomic spheres are Mn 3.41, Co 1.57, Zn −0.05 μB. The magnetic atoms are taken to be those of Mn and Co.", "The spins lie in the plane at right angles to c. Along c they cost 0.0247 meV per magnetic atom more, so K = −0.194 MJ/m³, to within about 0.037 from the k-points and how they are summed.", "In meV per magnetic atom, the energy along a less that along c is made of +0.0009 from spin–orbit coupling in second variation with smearing, −0.0059 from removing the smearing and −0.0197 from the dipolar fields between the atoms (without a sample's shape). Half the change in each element's spin–orbit energy is Mn +0.0421, Co −0.0593, Zn +0.0179. That splits what two elements cause together equally between them, and would add up to the first part if second order were exact. The shares leave out what removing the smearing adds, so they are at best a rough guide to which element causes the anisotropy.", "Orbital moments are means over a site's atoms, projected on orthogonalised (Löwdin) atomic orbitals, in second variation, and positive where parallel to the atom's spin.", "As a magnet it has no easy axis, and so no magnetic hardness.", "The elements' parts nearly cancel, so second variation may be far off a self-consistent result.", "The dipolar part is summed over the spin density of the run without spin–orbit coupling. It leaves out each atom's field on itself, taking an atom to be all the points that lie nearest to it. With touching spheres as the atoms, it would be −0.0188 meV per magnetic atom, in place of −0.0197.", "In its projected form, r²SCAN sees the spin density only along the direction that is being tested, so a tilt of the spins away from that direction has no exchange field.", "The finest k-mesh has 5,400 points. The directions' energies are summed on it by tetrahedra, which have no smearing but converge more slowly with the k-mesh. The density, the spin and orbital moments and the elements' shares have a Gaussian smearing of 0.1 eV. The PAW data and the cutoff, of 561 eV, are the defaults of the DFT code."]}, "run_times": {"this_property": ["r²SCAN single point (5 atoms, 675 k-points, spin-polarised): 11 s on 4 vCPUs (Intel Xeon).", "NumPy and SciPy, dipolar sum over the spin density: 3 s on 4 vCPUs (Intel Xeon).", "r²SCAN single point with force-theorem magnetic anisotropy, continued from the converged state (5 atoms, 675 k-points, 5,400-point k-mesh for the non-self-consistent bands, spin-polarised): 1.8 min on 4 vCPUs (Intel Xeon).", "Together these used 8.1 vCPU-minutes."]}}